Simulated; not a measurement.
{"formula": "SrCrVO5", "space_group": "C2/c", "property": "dielectric response", "method": {"name": "r²SCAN+U (U = 1 eV on Cr and 1 eV on V) finite displacements for the vibrations and the Born charges, by forces and Berry phases, and HSE06 perturbation theory for the electronic permittivity, at 0 K, in its magnetic order", "program": "dft", "known_error": "In our tests of this method on magnetic insulators in which HSE06 gave a value, most of them with a U, the electronic permittivity was typically 5% from the measured one (12 crystals, whose mean errors reached 10%), and the static one typically 7% (15, many measured at room temperature, whose mean errors reached 21%)."}, "notes": ["Perturbation theory here doesn't take r²SCAN with spin, so the electronic permittivity is HSE06's, on the same structure.", "The indices and the reflectance, at normal incidence, hold well below the gap and above the vibrations, and the polarisability is by Clausius and Mossotti's relation. A single permittivity is a mean over directions, and the single index and the reflectance follow from the mean electronic permittivity. The principal indices are listed lowest first, and the birefringence is their spread.", "Tensors have x along a and y in the plane of a and b, and a Born tensor is that of the atom at its site's listed position, with a row for each direction of the field. An element's sites are numbered in the structure's order.", "The listed frequencies are harmonic, at Γ and transverse, with each degenerate set given once. Stability away from Γ wasn't calculated.", "The remaining notes are on the crystal's structure and ground state.", "In our tests on oxides, the gap in r²SCAN with a U missed measured ones by 0.5 eV on average, and was about as often too wide as too narrow.", "r²SCAN+U can choose the wrong magnetic order, or give one to a crystal that really has none."], "caution": "Some of these results are doubtful; see the notes after them.", "structure": {"cell": {"a": 6.864, "b": 9.081, "c": 7.202, "beta": 113.58}, "sites": [["Sr", "4e", 0, 0.3234, 0.25], ["Cr", "4a", 0, 0, 0], ["V", "4e", 0, 0.6861, 0.25], ["O", "4e", 0, 0.0634, 0.25], ["O", "8f", 0.0989, 0.2064, 0.61], ["O", "8f", 0.1901, 0.4283, 0.9108]], "relaxed_in": "r²SCAN+U (U = 1 eV on Cr and 1 eV on V)", "starting_structure": "a calculated one from the Alexandria database"}, "values": {"static_permittivity": 11.4, "electronic_permittivity": 4.23, "ionic_permittivity": 7.14, "refractive_index": 2.06, "principal_refractive_indices": [1.981, 2.065, 2.118], "birefringence": 0.137, "reflectance_below_the_gap": 0.119, "electronic_polarisability_Å3_per_formula_unit": 12.7, "static_permittivity_tensor": [[10.9, 0, -1.8], [0, 10.5, 0], [-1.8, 0, 12.7]], "electronic_permittivity_tensor": [[3.95, 0, -0.11], [0, 4.26, 0], [-0.11, 0, 4.47]], "born_charges_e": [{"site": "Sr", "mean": 2.62, "tensor": [[2.6, 0, -0.04], [0, 2.94, 0], [-0.18, 0, 2.32]]}, {"site": "Cr", "mean": 3.94, "tensor": [[3.29, 0.52, -0.88], [0.51, 3.63, 0.28], [-0.2, 0.39, 4.88]]}, {"site": "V", "mean": 3.94, "tensor": [[3.66, 0, 0.46], [0, 4.27, 0], [-0.32, 0, 3.89]]}, {"site": "O1", "mean": -2.66, "tensor": [[-1.84, 0, 1.31], [0, -2.1, 0], [1.09, 0, -4.03]]}, {"site": "O2", "mean": -2.01, "tensor": [[-1.85, 0.78, 0.67], [0.97, -2.32, -1.05], [0.71, -1.0, -1.85]]}, {"site": "O3", "mean": -1.91, "tensor": [[-2.01, -1.07, -1.09], [-0.92, -2.05, -0.91], [-0.9, -0.86, -1.68]]}], "infrared_active_frequencies_cm-1": [97, 158, 172, 193, 201, 240, 257, 268, 271, 277, 295, 298, 345, 389, 390, 398, 406, 412, 492, 594, 765, 783, 803, 846], "permittivity_that_each_adds": [1.48, 0.4, 0.03, 0.09, 0.37, 0.21, 0.34, 0.44, 0.21, 0.05, 0.41, 0.14, 0.25, 0.29, 0.05, 0.33, 0.01, 0.0, 0.16, 0.91, 0.24, 0.37, 0.34, 0.02], "other_optical_frequencies_cm-1": [63, 84, 133, 148, 196, 203, 236, 248, 265, 294, 336, 389, 408, 412, 428, 470, 707, 801, 804, 849, 878], "highest_polar_longitudinal_frequency_cm-1": 914}, "ground_state": {"method": "r²SCAN+U", "program": "dft", "energy_above_hull_meV_per_atom": 76, "magnetic_order": "antiferromagnetic"}, "notes_on_the_results": {"notes": ["Of the 7.14 that the ions add to the mean permittivity, 1.48 comes from the vibration at 97 cm⁻¹ (kinetic energy 61% Sr, 19% O and 16% Cr) and 0.91 from that at 594 cm⁻¹ (80% O and 19% Cr). The polar vibrations' mean frequency, weighted by what each adds and taken over inverse squares, is 180 cm⁻¹.", "The lowest optical vibration's kinetic energy is 78% Sr and 14% O, and the highest one's 74% O and 26% V.", "Where the gap without exact exchange is narrow or closed, as it is here, HSE06's electronic permittivity can be far off.", "Whether it has a gap depends on its magnetic state, since it is a metal in at least one other that was tried.", "The structure's symmetry forbids piezoelectricity.", "For comparison, the crystal was relaxed again and calculated wholly in PBEsol, with a U of 2.8 eV on Cr and 2.4 eV on V. Its volume there is 1.0% smaller. Its gap on the k-mesh is then 0.74 eV. That gives a mean electronic permittivity of 5.32 and a static one of 12.6, with the lowest vibration at 61 cm⁻¹. That relaxation, and any run in PBEsol with phonons or Berry phases, count in this record's times, but not in its values."]}, "run_times": {"this_property": ["r²SCAN+U finite-difference Γ-point phonons with their ground state (16 atoms, 120 k-points, spin-polarised): 24 min on 16 vCPUs (Intel Xeon).", "r²SCAN+U single point with Berry-phase polarisation, 28 runs (16 atoms, 245 k-points, spin-polarised): 37 s to 1.9 min each on 16 vCPUs (Intel Xeon), summing to 31 min.", "HSE06 single point (16 atoms, 45 k-points, spin-polarised): 71 s on 16 vCPUs (Intel Xeon).", "HSE06 DFPT permittivity and Born charges with their ground state (16 atoms, 45 k-points, further k-points of its own for the field's response, spin-polarised): 13 min on 32 vCPUs (Intel Xeon).", "PBEsol+U single point (16 atoms, 48 k-points, spin-polarised): 23 s on 4 vCPUs (Intel Xeon).", "PBEsol+U single point, 2 runs (16 atoms, spin-polarised): 11 s (192 k-points) and 38 s (240 k-points) on 16 vCPUs.", "PBEsol+U relaxation (16 atoms, 100 k-points, spin-polarised, 6 steps): 23 s on 16 vCPUs (Intel Xeon).", "PBEsol+U single point with band energies, 3 runs (16 atoms, 192 k-points, spin-polarised): from 8 s (bands at 15 k-points) to 42 s (bands at 299 k-points) on 16 vCPUs (AMD EPYC), summing to 59 s.", "PBEsol+U DFPT Γ-point phonons, permittivity and Born charges with their ground state (16 atoms, 120 k-points, further k-points of its own for the field's response, spin-polarised): 5.0 min on 16 vCPUs (Intel Xeon).", "Together these used 24 vCPU-hours."]}}